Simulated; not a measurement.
{"formula": "NaTlCa2O4", "space_group": "Imma", "property": "band gap", "method": {"name": "HSE06, without phonons or spin–orbit coupling, but for the values that name the coupling", "program": "dft", "known_error": "In our tests on 150 semiconductors to which it gave 1 to 4 eV, HSE06 missed the measured gap by 0.3 eV on average, and was up to about 1 eV too narrow in ionic ones."}, "notes": ["The change that spin–orbit coupling makes to the gap is from HSE06 made self-consistent with it.", "Coordinates of k are in the reciprocal axes of the conventional cell."], "values": {"band_gap_eV": 2.59, "gap_type": "indirect", "valence_top_at": "zone-boundary point k = (0.5, 0, 0.5)", "conduction_bottom_at": "Γ", "least_direct_gap_eV": 2.97, "least_direct_gap_at": "Γ", "band_gap_with_spin_orbit_eV": 2.59, "least_direct_gap_with_spin_orbit_eV": 2.98}, "structure": {"cell": {"a": 6.82, "b": 6.846, "c": 9.246}, "sites": [["Na", "4c", 0.25, 0.25, 0.25], ["Tl", "4a", 0, 0, 0], ["Ca", "4b", 0, 0, 0.5], ["Ca", "4d", 0.25, 0.25, 0.75], ["O", "8h", 0, 0.0127, 0.7611], ["O", "8i", 0.2426, 0.25, 0.5012]], "relaxed_in": "r²SCAN", "starting_structure": "a calculated one from the Alexandria database"}, "ground_state": {"method": "r²SCAN", "program": "dft", "energy_above_hull_meV_per_atom": 28, "band_gap_eV": 1.78, "band_gap_with_spin_orbit_eV": 1.77, "magnetic_order": "none"}, "run_times": {"this_property": ["HSE06 single point with band energies, 2 runs (16 atoms): 6 s (16 k-points, bands at 1 k-point) and 14 s (48 k-points, bands at 3 k-points) on 16 vCPUs (AMD EPYC).", "HSE06+SOC single point with band energies (16 atoms, 16 k-points, bands at 1 k-point): 73 s on 16 vCPUs (Intel Xeon).", "Together these used 25 vCPU-minutes."]}}